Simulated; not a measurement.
{"series": "surface segregation, as the dopant changes (its sublattice: cation sites; crystal: InN; face: (10-10); cover: none)", "what_changes": "the dopant", "about": "These values are gathered from the members' own records, and the series may have further members that aren't given here. A pair of members is compared in the methods that have both. The methods disagree on it if two put it in opposite orders, each by more than any stated margin, and it's otherwise too close to tell if one is within that margin. Signs are counted likewise. A percentage is null where the mean size is within the margin. Agreement between methods doesn't show that they're right.", "quantities": [{"quantity": "the segregation energy from a deep layer to the lowest site in the outermost layer of the atoms that it replaces, with any cover left in place, in eV", "methods_and_checks": ["Plane-wave PAW DFT on slabs in the DFT code, with no zero-point terms. The structures were relaxed with r²SCAN+rVV10, and any other method is a single point on those. This sort of step missed our check against measurements. Against 6 measured segregation enthalpies on Si(001) and Ge(001), r²SCAN+rVV10 was off by 0.29 eV on average (53% of their mean size), and too low in 4. On the same structures the error was 0.30 eV (53%) in HSE06-D3(BJ), 0.26 eV (47%) in rev-vdW-DF2, 0.28 eV (51%) in RPBE. Of 9 differences over 0.3 eV between those cases, r²SCAN+rVV10 had the right sign in 8, and was off by 0.39 eV (72%) on average. The references are all one laboratory's, from growth that may not have reached equilibrium, and no compound was checked. RPBE has no dispersion term, so can put a state that dispersion binds, as it does a large adsorbed molecule, far too high. The methods' agreement is therefore also counted without it. "], "members": [{"member": "B", "r²SCAN+rVV10": -2.55, "HSE06-D3(BJ)": -2.64, "rev-vdW-DF2": -2.33, "RPBE": -2.52}, {"member": "Be", "note": "Its own record lists a doubt. On a finer k-mesh, r²SCAN+rVV10 gives -1.9 eV.", "r²SCAN+rVV10": -1.92, "HSE06-D3(BJ)": -2.42, "rev-vdW-DF2": -1.48, "RPBE": -1.6}, {"member": "Ca", "note": "Its own record lists a doubt.", "r²SCAN+rVV10": -1.66, "HSE06-D3(BJ)": -1.99, "rev-vdW-DF2": -1.24, "RPBE": -1.25}, {"member": "Ga", "r²SCAN+rVV10": -0.26, "HSE06-D3(BJ)": -0.27, "rev-vdW-DF2": -0.2, "RPBE": -0.24}, {"member": "Ge", "note": "The program warned of one of its states in HSE06-D3(BJ).", "r²SCAN+rVV10": -0.06, "HSE06-D3(BJ)": -0.01, "rev-vdW-DF2": -0.03, "RPBE": -0.09}, {"member": "Mg", "note": "Its own record lists a doubt.", "r²SCAN+rVV10": -0.94, "HSE06-D3(BJ)": -1.39, "rev-vdW-DF2": -0.55, "RPBE": -0.53}, {"member": "Sc", "r²SCAN+rVV10": 0.01, "HSE06-D3(BJ)": 0.11, "rev-vdW-DF2": 0.08, "RPBE": 0.09}, {"member": "Si", "note": "The program warned of one of its states in HSE06-D3(BJ).", "r²SCAN+rVV10": -0.11, "HSE06-D3(BJ)": -0.06, "rev-vdW-DF2": -0.03, "RPBE": -0.14}, {"member": "Sn", "note": "Its own record lists a doubt. On a finer k-mesh, r²SCAN+rVV10 gives 0.17 eV. The program warned of one of its states in HSE06-D3(BJ).", "r²SCAN+rVV10": -0.01, "HSE06-D3(BJ)": 0.04, "rev-vdW-DF2": 0.08, "RPBE": 0.09}, {"member": "Y", "r²SCAN+rVV10": -0.36, "HSE06-D3(BJ)": -0.24, "rev-vdW-DF2": -0.27, "RPBE": -0.25}, {"member": "Zn", "note": "Its own record lists a doubt.", "r²SCAN+rVV10": -1.23, "HSE06-D3(BJ)": -1.67, "rev-vdW-DF2": -0.89, "RPBE": -0.98}], "agreement": {"margin": 0.03, "all methods but RPBE": {"on_each_member's_sign": {"agree": 7, "disagree": 0, "too_close_to_tell": 4}, "on_each_pair's_order": {"agree": 52, "disagree": 0, "too_close_to_tell": 3}}, "all methods": {"on_each_member's_sign": {"agree": 7, "disagree": 0, "too_close_to_tell": 4}, "on_each_pair's_order": {"agree": 52, "disagree": 0, "too_close_to_tell": 3}}, "HSE06-D3(BJ) against r²SCAN+rVV10": {"on_each_member's_sign": {"agree": 8, "disagree": 0, "too_close_to_tell": 3}, "on_each_pair's_order": {"agree": 53, "disagree": 0, "too_close_to_tell": 2}, "mean_difference": -0.132, "mean_absolute_difference_as_percent_of_the_mean_size": 24.0, "mean_absolute_difference_in_changes_between_members_as_percent_of_their_mean_size": 27.2}, "rev-vdW-DF2 against r²SCAN+rVV10": {"on_each_member's_sign": {"agree": 7, "disagree": 0, "too_close_to_tell": 4}, "on_each_pair's_order": {"agree": 53, "disagree": 0, "too_close_to_tell": 2}, "mean_difference": 0.203, "mean_absolute_difference_as_percent_of_the_mean_size": 24.5, "mean_absolute_difference_in_changes_between_members_as_percent_of_their_mean_size": 18.1}, "RPBE against r²SCAN+rVV10": {"on_each_member's_sign": {"agree": 9, "disagree": 0, "too_close_to_tell": 2}, "on_each_pair's_order": {"agree": 53, "disagree": 0, "too_close_to_tell": 2}, "mean_difference": 0.152, "mean_absolute_difference_as_percent_of_the_mean_size": 19.6, "mean_absolute_difference_in_changes_between_members_as_percent_of_their_mean_size": 18.9}}}, {"quantity": "the segregation energy from a deep layer to the lowest site in the second outermost layer of the atoms that it replaces, with any cover left in place, in eV", "methods_and_checks": ["Plane-wave PAW DFT on slabs in the DFT code, with no zero-point terms. The structures were relaxed with r²SCAN+rVV10, and any other method is a single point on those. This sort of step missed our check against measurements. Against 6 measured segregation enthalpies on Si(001) and Ge(001), r²SCAN+rVV10 was off by 0.29 eV on average (53% of their mean size), and too low in 4. On the same structures the error was 0.30 eV (53%) in HSE06-D3(BJ), 0.26 eV (47%) in rev-vdW-DF2, 0.28 eV (51%) in RPBE. Of 9 differences over 0.3 eV between those cases, r²SCAN+rVV10 had the right sign in 8, and was off by 0.39 eV (72%) on average. The references are all one laboratory's, from growth that may not have reached equilibrium, and no compound was checked. RPBE has no dispersion term, so can put a state that dispersion binds, as it does a large adsorbed molecule, far too high. The methods' agreement is therefore also counted without it. "], "members": [{"member": "B", "r²SCAN+rVV10": -1.01, "HSE06-D3(BJ)": -1.05, "rev-vdW-DF2": -0.98, "RPBE": -1.01}, {"member": "Be", "note": "Its own record lists a doubt. On a finer k-mesh, r²SCAN+rVV10 gives -0.76 eV.", "r²SCAN+rVV10": -0.78, "HSE06-D3(BJ)": -1.19, "rev-vdW-DF2": -0.53, "RPBE": -0.57}, {"member": "Ca", "note": "Its own record lists a doubt.", "r²SCAN+rVV10": -0.18, "HSE06-D3(BJ)": -0.51, "rev-vdW-DF2": -0.03, "RPBE": -0.04}, {"member": "Ga", "r²SCAN+rVV10": -0.22, "HSE06-D3(BJ)": -0.23, "rev-vdW-DF2": -0.2, "RPBE": -0.18}, {"member": "Ge", "note": "The program warned of one of its states in HSE06-D3(BJ).", "r²SCAN+rVV10": -0.72, "HSE06-D3(BJ)": -0.75, "rev-vdW-DF2": -0.66, "RPBE": -0.65}, {"member": "Mg", "note": "Its own record lists a doubt.", "r²SCAN+rVV10": -0.17, "HSE06-D3(BJ)": -0.58, "rev-vdW-DF2": 0.08, "RPBE": 0.08}, {"member": "Sc", "r²SCAN+rVV10": -0.16, "HSE06-D3(BJ)": -0.14, "rev-vdW-DF2": -0.15, "RPBE": -0.09}, {"member": "Si", "note": "The program warned of one of its states in HSE06-D3(BJ).", "r²SCAN+rVV10": -0.94, "HSE06-D3(BJ)": -0.96, "rev-vdW-DF2": -0.87, "RPBE": -0.87}, {"member": "Sn", "note": "Its own record lists a doubt. The program warned of one of its states in HSE06-D3(BJ).", "r²SCAN+rVV10": -0.45, "HSE06-D3(BJ)": -0.46, "rev-vdW-DF2": -0.41, "RPBE": -0.4}, {"member": "Y", "r²SCAN+rVV10": -0.1, "HSE06-D3(BJ)": -0.06, "rev-vdW-DF2": -0.08, "RPBE": -0.04}, {"member": "Zn", "note": "Its own record lists a doubt.", "r²SCAN+rVV10": -0.25, "HSE06-D3(BJ)": -0.57, "rev-vdW-DF2": -0.08, "RPBE": -0.13}], "agreement": {"margin": 0.03, "all methods but RPBE": {"on_each_member's_sign": {"agree": 9, "disagree": 1, "too_close_to_tell": 1}, "on_each_pair's_order": {"agree": 38, "disagree": 15, "too_close_to_tell": 2}}, "all methods": {"on_each_member's_sign": {"agree": 9, "disagree": 1, "too_close_to_tell": 1}, "on_each_pair's_order": {"agree": 38, "disagree": 15, "too_close_to_tell": 2}}, "HSE06-D3(BJ) against r²SCAN+rVV10": {"on_each_member's_sign": {"agree": 11, "disagree": 0}, "on_each_pair's_order": {"agree": 43, "disagree": 7, "too_close_to_tell": 5}, "mean_difference": -0.138, "mean_absolute_difference_as_percent_of_the_mean_size": 32.9, "mean_absolute_difference_in_changes_between_members_as_percent_of_their_mean_size": 51.5}, "rev-vdW-DF2 against r²SCAN+rVV10": {"on_each_member's_sign": {"agree": 9, "disagree": 1, "too_close_to_tell": 1}, "on_each_pair's_order": {"agree": 46, "disagree": 4, "too_close_to_tell": 5}, "mean_difference": 0.0973, "mean_absolute_difference_as_percent_of_the_mean_size": 21.5, "mean_absolute_difference_in_changes_between_members_as_percent_of_their_mean_size": 26.3}, "RPBE against r²SCAN+rVV10": {"on_each_member's_sign": {"agree": 10, "disagree": 1}, "on_each_pair's_order": {"agree": 48, "disagree": 2, "too_close_to_tell": 5}, "mean_difference": 0.0982, "mean_absolute_difference_as_percent_of_the_mean_size": 21.7, "mean_absolute_difference_in_changes_between_members_as_percent_of_their_mean_size": 21.5}}}]}